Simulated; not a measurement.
{"material": "amorphous SiO₂/largely crystalline HfO₂ with an oxide layer of 75% Ta and 25% Mg", "family": "dipole layers between amorphous silica and largely crystalline hafnia", "design": {"dopant": "Mg", "codopant": "Ta", "share": 75}, "added_cations_1e14_per_cm2": {"Mg": 1.81, "Ta": 5.44}, "method": "Learned potentials made this structure. NEP89 quenched the two films, and PET-MAD relaxed them, and then, with every mass set to 25 u, melted the middle of the stack at 5000 K, held it at 3200 K for 4.5 ps, cooled it to 1400 K in 9 ps and then to 100 K, and relaxed it. r²SCAN at 500 eV (PAW, Γ point, dipole correction) then relaxed it for up to 12 steps, towards 0.12 eV/Å. Atoms tagged 0 stayed where the potentials put them, and those tagged 2 moved as one body. The undoped stacks' and crystalline oxides' values were calculated beforehand in the DFT code, with the same PAW files. A threshold shift is the vacuum step of a blank, which is the same stack with a layer of HfO₂, less this stack's.", "check_against_measurements": "This method missed its check: for six elements, differences between mean shifts were 0.32 V off, where 0.25 was allowed and predicting no change gives 0.44. That supports a large change's direction, and not its size. The other quantities are unchecked.", "limits": "There is no silicon channel, gate metal or fixed charge, and the layer was put at the interface by hand. The potentials have no explicit long-range electrostatics. PET-MAD's energies favour large dipoles more than r²SCAN's do, so it probably exaggerates differences between layers. The slab's free faces can set its gap. The melt's height is fixed by an assumed volume for each oxide, which the added thickness mostly repeats.", "note": "This is one small glass. Its step scatters from glass to glass by 0.6 to 1.2 V, depending on the layer, so only the mean of many is a prediction. A state's shares are as the DFT code divides it among the atoms, and another division would give other shares.", "zero_of_the_shifts": "The blank only adds HfO₂ to HfO₂, which should shift nothing, yet its vacuum step lies 0.26 ± 0.05 V from that of the stack with no layer, for an unknown cause. So the zero of these shifts is unsure by about that much, and those from the blank were mostly more negative than the measured ones. This layer's mean shift is negative from the blank and positive from the stack with no layer, so the calculation doesn't show which way it moves a threshold.", "threshold_shift_of_all_cells_V": {"mean": -0.148, "standard_error": 0.067, "cells": 127, "mean_from_the_stack_with_no_layer": 0.116}, "r2SCAN": {"vacuum_step_hafnia_less_silica_eV": -0.619, "slab_gap_eV": 3.046, "highest_filled_state_shares": {"O": 0.96, "Si": 0.0, "Hf": 0.04, "Mg": 0.0, "Ta": 0.0}, "lowest_empty_state_shares": {"O": 0.36, "Si": 0.0, "Hf": 0.1, "Mg": 0.0, "Ta": 0.54}, "threshold_shift_V": -1.206, "largest_force_left_eV_per_angstrom": 0.122, "dopants": {"Mg": {"effective_coordination_number": 3.92, "oxygen_bond_angstrom": 2.036, "share_of_its_oxygens_on_Si": 0.71, "share_of_its_oxygens_on_Hf": 0.29}, "Ta": {"effective_coordination_number": 5.21, "oxygen_bond_angstrom": 1.951, "share_of_its_oxygens_on_Si": 0.19, "share_of_its_oxygens_on_Hf": 0.74}}, "Si_O_Si_bridges": 41, "oxygens_on_one_Si": 14, "O_O_bonds": 0}, "structure_from_the_learned_potentials": {"cell_angstrom": [10.5, 10.5, 29.0], "elements": "O Si O O O O O O Si Si O O O Si O O O Si O O Si O O O Si Si O Si Si Si Si O O O O O O Si Si O Si O Si O O O O O Si Si O O O Si O O O Si O O Si O Si O O Si Si O O O O O Hf O O O Hf O O O O O O O O O Hf O Hf O O O O O O O Hf O O O O O Hf O Hf O O O Hf O Hf Hf Hf O O O Hf O Hf Hf O O O Hf Hf O Hf O Hf O O Hf O O O Hf O Hf Hf Hf O Hf O O O O Mg Ta O Ta Ta O O O O O O O O Ta O O Ta O Ta Mg O O O", "tags": "1100001100011111010100011011000110001000100101011100010010010101011010002121112222112222121221221112211112122222121211112112212221221111121221111111111111111111111111111", "positions_angstrom": [[9.544, 1.839, 12.615], [0.748, 1.195, 9.228], [7.84, 9.416, 5.583], [8.157, 5.403, 7.372], [1.144, 0.239, 5.829], [3.814, 4.537, 5.57], [5.956, 8.92, 10.404], [6.662, 0.895, 9.664], [5.002, 1.686, 6.105], [2.759, 5.348, 6.533], [5.724, 2.92, 5.359], [5.321, 3.13, 10.1], [4.192, 0.071, 9.419], [0.648, 9.132, 14.436], [9.065, 6.764, 11.781], [4.493, 4.506, 12.064], [7.448, 3.324, 8.88], [8.735, 5.294, 11.242], [1.737, 1.59, 7.952], [3.598, 9.225, 11.54], [8.158, 5.497, 5.744], [0.932, 2.723, 5.631], [3.029, 6.828, 5.951], [9.152, 5.138, 9.698], [9.499, 8.358, 11.712], [9.995, 9.21, 8.635], [9.964, 8.595, 10.15], [0.054, 2.819, 11.814], [6.322, 9.556, 6.149], [4.019, 7.942, 6.567], [8.679, 4.283, 8.422], [5.376, 5.74, 9.895], [5.332, 7.442, 12.639], [1.177, 5.092, 6.431], [6.14, 9.698, 7.767], [0.122, 8.522, 5.586], [3.584, 1.323, 11.755], [4.744, 5.787, 8.429], [5.435, 4.437, 5.814], [9.903, 0.354, 8.684], [5.615, 4.509, 10.925], [5.652, 0.36, 5.488], [0.051, 3.935, 6.209], [4.787, 8.219, 15.291], [9.838, 3.474, 7.604], [7.191, 4.639, 11.5], [8.956, 8.503, 7.622], [1.686, 0.273, 10.223], [3.22, 0.109, 10.732], [6.208, 2.307, 9.01], [4.578, 7.365, 8.003], [5.369, 8.294, 5.735], [9.338, 4.465, 5.255], [5.164, 8.829, 11.829], [8.583, 6.984, 5.344], [2.973, 9.179, 6.476], [0.22, 2.408, 10.216], [1.333, 9.26, 6.433], [5.412, 1.902, 7.65], [1.527, 3.123, 12.422], [9.041, 8.372, 6.001], [1.228, 7.913, 15.344], [1.845, 1.586, 6.332], [5.73, 10.009, 12.837], [5.596, 4.886, 7.376], [5.954, 1.956, 18.106], [5.753, 10.087, 9.284], [3.397, 1.702, 5.922], [0.224, 8.727, 12.88], [3.217, 5.222, 8.115], [0.969, 8.95, 7.99], [6.674, 5.241, 5.115], [6.419, 7.677, 23.459], [3.103, 8.112, 17.483], [10.375, 5.938, 23.832], [1.679, 10.395, 14.541], [6.546, 6.612, 18.192], [9.078, 2.426, 20.203], [2.317, 9.435, 23.879], [5.122, 9.426, 23.828], [2.636, 4.179, 22.055], [10.416, 4.19, 21.869], [5.289, 0.516, 18.451], [3.282, 2.771, 14.813], [2.318, 5.929, 23.873], [7.892, 0.68, 22.068], [6.418, 0.678, 23.455], [7.564, 9.431, 23.885], [8.855, 1.874, 16.217], [10.422, 0.682, 21.872], [4.796, 0.518, 15.475], [10.368, 2.442, 23.823], [2.641, 0.68, 22.064], [4.702, 2.925, 17.687], [5.172, 7.672, 21.87], [7.894, 7.684, 22.074], [4.792, 9.462, 16.917], [9.188, 0.324, 17.639], [0.038, 8.506, 17.706], [5.165, 4.176, 21.862], [2.312, 2.434, 23.874], [9.429, 9.398, 20.205], [3.238, 0.817, 19.308], [3.018, 0.27, 17.297], [3.475, 2.966, 12.788], [10.424, 7.696, 21.879], [5.82, 2.432, 13.32], [7.888, 4.186, 22.062], [3.756, 5.929, 22.346], [7.559, 2.431, 23.874], [9.006, 5.934, 22.358], [1.168, 4.183, 23.452], [3.795, 4.312, 16.463], [5.171, 0.673, 21.867], [1.571, 7.38, 19.299], [5.121, 5.922, 23.824], [3.548, 7.674, 19.532], [2.192, 5.563, 16.507], [10.049, 7.547, 19.629], [8.327, 4.149, 19.38], [5.117, 2.43, 23.821], [9.168, 5.834, 20.195], [6.627, 5.361, 19.753], [1.174, 7.684, 23.462], [1.168, 0.683, 23.457], [3.813, 5.839, 20.258], [3.757, 9.43, 22.351], [7.564, 5.927, 23.883], [9.001, 2.435, 22.349], [8.239, 7.8, 18.372], [10.374, 9.442, 23.843], [3.752, 2.43, 22.344], [3.796, 2.534, 20.173], [10.198, 4.991, 15.461], [3.48, 9.542, 20.188], [9.947, 0.735, 19.595], [9.61, 3.23, 17.797], [6.414, 4.179, 23.45], [2.19, 1.368, 15.809], [9.01, 9.435, 22.363], [2.642, 7.682, 22.067], [4.907, 4.207, 19.683], [1.291, 1.02, 19.239], [7.94, 5.081, 17.522], [9.608, 4.194, 12.064], [4.419, 5.298, 14.784], [7.92, 3.196, 13.173], [1.44, 7.279, 17.137], [5.314, 8.163, 18.527], [6.011, 0.794, 14.126], [5.532, 6.723, 14.438], [0.336, 2.194, 15.779], [8.172, 3.563, 15.109], [6.497, 6.491, 16.163], [0.221, 5.786, 17.968], [7.032, 1.911, 16.958], [8.347, 9.329, 12.162], [6.926, 9.372, 16.555], [7.26, 5.824, 13.986], [8.716, 8.923, 16.798], [9.749, 9.733, 15.121], [8.936, 7.309, 15.789], [8.244, 5.486, 15.605], [2.184, 3.165, 17.167], [0.541, 4.21, 16.914], [9.118, 0.094, 13.314], [6.572, 2.86, 19.341], [4.72, 5.414, 17.904], [7.832, 0.932, 14.565]]}, "structure_after_r2SCAN": {"cell_angstrom": [10.5, 10.5, 29.0], "elements": "O Si O O O O O O Si Si O O O Si O O O Si O O Si O O O Si Si O Si Si Si Si O O O O O O Si Si O Si O Si O O O O O Si Si O O O Si O O O Si O O Si O Si O O Si Si O O O O O Hf O O O Hf O O O O O O O O O Hf O Hf O O O O O O O Hf O O O O O Hf O Hf O O O Hf O Hf Hf Hf O O O Hf O Hf Hf O O O Hf Hf O Hf O Hf O O Hf O O O Hf O Hf Hf Hf O Hf O O O O Mg Ta O Ta Ta O O O O O O O O Ta O O Ta O Ta Mg O O O", "tags": "1100001100011111010100011011000110001000100101011100010010010101011010002121112222112222121221221112211112122222121211112112212221221111121221111111111111111111111111111", "positions_angstrom": [[9.523, 1.731, 12.425], [0.729, 1.212, 9.204], [7.84, 9.416, 5.583], [8.157, 5.403, 7.372], [1.144, 0.239, 5.829], [3.814, 4.537, 5.57], [5.83, 8.921, 10.39], [6.627, 0.886, 9.673], [5.002, 1.686, 6.105], [2.759, 5.348, 6.533], [5.724, 2.92, 5.359], [5.254, 3.11, 10.034], [4.14, 0.088, 9.354], [0.273, 8.891, 14.24], [8.785, 6.677, 11.714], [4.554, 4.513, 12.061], [7.448, 3.324, 8.88], [8.67, 5.172, 11.218], [1.737, 1.59, 7.952], [3.476, 9.272, 11.495], [8.158, 5.497, 5.744], [0.932, 2.723, 5.631], [3.029, 6.828, 5.951], [9.176, 5.098, 9.697], [9.277, 8.235, 11.544], [9.995, 9.21, 8.635], [9.914, 8.462, 10.06], [0.038, 2.796, 11.742], [6.322, 9.556, 6.149], [4.019, 7.942, 6.567], [8.679, 4.283, 8.422], [5.407, 5.722, 9.876], [5.039, 7.303, 12.413], [1.177, 5.092, 6.431], [6.14, 9.698, 7.767], [0.122, 8.522, 5.586], [3.503, 1.4, 11.617], [4.744, 5.787, 8.429], [5.435, 4.437, 5.814], [9.903, 0.354, 8.684], [5.607, 4.458, 10.867], [5.652, 0.36, 5.488], [0.051, 3.935, 6.209], [4.233, 7.769, 14.984], [9.838, 3.474, 7.604], [7.184, 4.411, 11.4], [8.956, 8.503, 7.622], [1.615, 0.255, 10.187], [3.159, 0.144, 10.665], [6.205, 2.298, 8.998], [4.578, 7.365, 8.003], [5.369, 8.294, 5.735], [9.338, 4.465, 5.255], [5.013, 8.797, 11.801], [8.583, 6.984, 5.344], [2.973, 9.179, 6.476], [0.213, 2.457, 10.134], [1.333, 9.26, 6.433], [5.412, 1.902, 7.65], [1.482, 3.12, 12.365], [9.041, 8.372, 6.001], [0.831, 7.638, 15.081], [1.845, 1.586, 6.332], [5.596, 9.832, 12.934], [5.596, 4.886, 7.376], [5.381, 1.544, 17.606], [5.698, 10.089, 9.274], [3.397, 1.702, 5.922], [-0.027, 8.532, 12.682], [3.217, 5.222, 8.115], [0.969, 8.95, 7.99], [6.674, 5.241, 5.115], [5.783, 7.222, 23.079], [2.616, 7.704, 17.181], [9.739, 5.483, 23.453], [1.256, 10.172, 14.322], [6.021, 6.202, 17.878], [8.474, 1.971, 19.845], [1.681, 8.979, 23.5], [4.486, 8.971, 23.449], [2.0, 3.724, 21.676], [9.78, 3.735, 21.489], [4.751, 0.127, 18.063], [2.884, 2.488, 14.684], [1.682, 5.473, 23.494], [7.256, 0.225, 21.688], [5.782, 0.222, 23.076], [6.928, 8.976, 23.506], [8.445, 1.586, 15.988], [9.786, 0.226, 21.492], [4.119, 0.137, 15.212], [9.732, 1.986, 23.443], [2.005, 0.224, 21.685], [4.142, 2.553, 17.292], [4.536, 7.216, 21.491], [7.258, 7.229, 21.695], [4.215, 9.047, 16.565], [8.573, 0.015, 17.341], [-0.508, 8.205, 17.379], [4.529, 3.721, 21.483], [1.676, 1.978, 23.495], [8.82, 8.959, 19.842], [2.694, 0.359, 19.032], [2.431, -0.167, 17.06], [3.437, 2.959, 12.784], [9.788, 7.24, 21.5], [5.363, 2.155, 13.459], [7.252, 3.73, 21.683], [3.12, 5.473, 21.966], [6.923, 1.975, 23.494], [8.37, 5.479, 21.979], [0.532, 3.728, 23.072], [3.234, 4.012, 16.159], [4.535, 0.218, 21.488], [1.047, 7.053, 18.969], [4.485, 5.467, 23.445], [3.07, 7.218, 19.182], [1.624, 5.242, 16.216], [9.499, 7.139, 19.267], [7.783, 3.734, 19.069], [4.481, 1.974, 23.442], [8.568, 5.457, 19.823], [6.055, 4.922, 19.434], [0.538, 7.229, 23.083], [0.532, 0.228, 23.077], [3.185, 5.348, 19.882], [3.121, 8.974, 21.971], [6.928, 5.472, 23.504], [8.365, 1.979, 21.969], [7.655, 7.505, 17.951], [9.738, 8.987, 23.464], [3.116, 1.975, 21.965], [3.244, 2.11, 19.802], [9.725, 4.694, 15.151], [2.937, 9.069, 19.841], [9.399, 0.296, 19.307], [9.082, 2.942, 17.524], [5.778, 3.723, 23.071], [1.802, 1.07, 15.603], [8.374, 8.979, 21.983], [2.006, 7.227, 21.688], [4.354, 3.777, 19.319], [0.743, 0.596, 18.958], [7.437, 4.776, 17.228], [9.59, 4.142, 12.05], [3.819, 4.901, 14.43], [7.846, 2.799, 13.022], [0.899, 6.971, 16.86], [4.829, 7.789, 18.182], [5.722, 0.58, 14.321], [5.006, 6.328, 14.076], [-0.135, 1.893, 15.52], [7.722, 3.307, 14.912], [5.949, 6.107, 15.838], [-0.357, 5.518, 17.664], [6.315, 1.416, 16.286], [8.152, 9.276, 11.868], [6.412, 9.178, 15.974], [6.786, 5.541, 13.702], [8.172, 8.617, 16.424], [9.346, 9.438, 14.889], [8.457, 7.02, 15.426], [7.744, 5.206, 15.318], [1.643, 2.873, 16.939], [0.025, 3.924, 16.62], [8.943, -0.008, 13.041], [6.1, 2.443, 18.77], [4.195, 5.075, 17.599], [7.673, 0.88, 14.191]]}, "run_times": ["melt and quench of 2 cells with the learned potential PET-MAD, 64 runs (169 atoms): 2,224 to 4,476 s each on 4 vCPUs (AMD EPYC, Intel Xeon).", "r²SCAN relaxation, 128 runs (169 atoms): 119 to 1,225 s each on 16 vCPUs (AMD EPYC, Intel Xeon).", "HSE06 single point, 4 runs (169 atoms): 440 to 830 s each on 16 vCPUs (AMD EPYC, Intel Xeon)."]}